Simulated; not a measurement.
{"formula": "Pd4PtAg5", "space_group": "P-1", "property": "electric field gradients and quadrupole couplings", "method": {"name": "r²SCAN", "program": "our DFT code", "known_error": "These runs use's own PAW data, which differ from the ground state's."}, "notes": ["The gradients are for atoms at rest. Vzz is the tensor's principal value of largest size. A coupling is the size of eQVzz/h, for the isotope's tabulated quadrupole moment Q (Stone, IAEA, INDC(NDS)-0833, 2021). A site's number counts its element's sites in the structure's order.", "Spin–orbit coupling is left out, which can move the gradients at and beside Pt. In our tests it moved some heavy elements' by next to nothing, and Bi's in Bi₂Se₃ by over half.", "We haven't compared a gradient at Pt with measurement, so the known error doesn't cover it."], "caution": "Some of these results are doubtful; see the notes after them.", "structure": {"cell": {"a": 4.872, "b": 5.671, "c": 6.336, "alpha": 77.04, "beta": 74.98, "gamma": 73.77}, "sites": [["Pd", "2i", 0.1995, 0.2955, 0.5991], ["Pd", "2i", 0.4055, 0.0961, 0.1945], ["Pt", "1a", 0, 0, 0], ["Ag", "1c", 0, 0.5, 0], ["Ag", "2i", 0.1999, 0.801, 0.6022], ["Ag", "2i", 0.3947, 0.6005, 0.2041]], "relaxed_in": "r²SCAN", "starting_structure": "a calculated one from the Alexandria database"}, "values": {"sites": {"Pd1": {"Vzz_1e21_V_per_m2": 0.47, "asymmetry": 0.59, "isotope": "105Pd", "quadrupole_coupling_size_MHz": 7.46, "highest_NQR_line_MHz": 2.11}, "Pd2": {"Vzz_1e21_V_per_m2": 1.47, "asymmetry": 0.75, "isotope": "105Pd", "quadrupole_coupling_size_MHz": 23.4, "highest_NQR_line_MHz": 6.45}, "Pt": {"Vzz_1e21_V_per_m2": -2.26, "asymmetry": 0.93, "Vzz_axis": "at 66° to its shortest bond (to Pd)"}, "Ag1": {"Vzz_1e21_V_per_m2": -3.62, "asymmetry": 0.6}, "Ag2": {"Vzz_1e21_V_per_m2": 1.98, "asymmetry": 0.58}, "Ag3": {"Vzz_1e21_V_per_m2": -1.96, "asymmetry": 0.91}}}, "ground_state": {"method": "r²SCAN", "program": "our DFT code", "energy_above_hull_meV_per_atom": 18, "magnetic_order": "none"}, "notes_on_the_results": {"notes": ["At Pt, a coarser mesh of k-points changes the gradient by 5%.", "By Löwdin's projections in our DFT code, Pt's d orbitals hold 9.17 electrons, and dxy + dx²−y² − (dxz + dyz)/2 − dz² is −0.03, with z along the axis of Vzz. These counts move charge from anions to cations, so they compare only between sites with like neighbours, and to about 0.03 electron. A positive imbalance makes Vzz more positive, but uneven p orbitals, which aren't counted, often outweigh it.", "The gradient at Pd1, Pd2 and Pt is what is left of large parts that cancel. In our repeats of gradients over 0.3 × 10²¹ V/m² that passed our other checks, our DFT code's and VASP's sizes differed by over a quarter at 3 of 36 sites of Pd.", "At Pd1, Pd2, Ag1, Ag2 and Ag3, a coarser mesh of k-points may change the gradient by up to a quarter, or by 0.04 × 10²¹ V/m² where it is small.", "Where the asymmetry is near 1, Vzz's sign and axis say little."]}, "run_times": {"this_property": ["Our DFT code, r²SCAN single point with electric field gradients (10 atoms, 2,431 k-points): 1.7 min on 16 vCPUs (Intel Xeon).", "Our DFT code, r²SCAN single point with electric field gradients on a coarser k-mesh as a check (10 atoms, 1,170 k-points): 97 s on 16 vCPUs (Intel Xeon).", "Our DFT code, r²SCAN single point (10 atoms, 560 k-points): 30 s on 16 vCPUs (AMD EPYC).", "Together these used 61 vCPU-minutes."]}}